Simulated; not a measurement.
{"material": "amorphous SiO₂/largely crystalline HfO₂ with an oxide layer of 75% Mg and 25% Ga", "family": "dipole layers between amorphous silica and largely crystalline hafnia", "design": {"dopant": "Ga", "codopant": "Mg", "share": 75}, "added_cations_1e14_per_cm2": {"Ga": 1.81, "Mg": 5.44}, "method": "Learned potentials made this structure. NEP89 quenched the two films, and PET-MAD relaxed them, and then, with every mass set to 25 u, melted the middle of the stack at 5000 K, held it at 3200 K for 4.5 ps, cooled it to 1400 K in 9 ps and then to 100 K, and relaxed it. r²SCAN at 500 eV (PAW, Γ point, dipole correction) then relaxed it for up to 12 steps, towards 0.12 eV/Å. Atoms tagged 0 stayed where the potentials put them, and those tagged 2 moved as one body. The undoped stacks' and crystalline oxides' values were calculated beforehand in the DFT code, with the same PAW files. A threshold shift is the vacuum step of a blank, which is the same stack with a layer of HfO₂, less this stack's.", "check_against_measurements": "This method missed its check: for six elements, differences between mean shifts were 0.32 V off, where 0.25 was allowed and predicting no change gives 0.44. That supports a large change's direction, and not its size. The other quantities are unchecked. No measured shift was compared for Ga.", "limits": "There is no silicon channel, gate metal or fixed charge, and the layer was put at the interface by hand. The potentials have no explicit long-range electrostatics. PET-MAD's energies favour large dipoles more than r²SCAN's do, so it probably exaggerates differences between layers. The slab's free faces can set its gap. The melt's height is fixed by an assumed volume for each oxide, which the added thickness mostly repeats.", "note": "This is one small glass. Its step scatters from glass to glass by 0.6 to 1.2 V, depending on the layer, so only the mean of many is a prediction. A state's shares are as the DFT code divides it among the atoms, and another division would give other shares.", "zero_of_the_shifts": "The blank only adds HfO₂ to HfO₂, which should shift nothing, yet its vacuum step lies 0.26 ± 0.05 V from that of the stack with no layer, for an unknown cause. So the zero of these shifts is unsure by about that much, and those from the blank were mostly more negative than the measured ones. This layer's mean shift is negative from the blank and positive from the stack with no layer, so the calculation doesn't show which way it moves a threshold.", "threshold_shift_of_all_cells_V": {"mean": -0.257, "standard_error": 0.077, "cells": 128, "mean_from_the_stack_with_no_layer": 0.007}, "r2SCAN": {"vacuum_step_hafnia_less_silica_eV": -0.194, "slab_gap_eV": 3.982, "highest_filled_state_shares": {"O": 0.95, "Si": 0.0, "Hf": 0.04, "Mg": 0.0, "Ga": 0.0}, "lowest_empty_state_shares": {"O": 0.63, "Si": 0.13, "Hf": 0.04, "Mg": 0.07, "Ga": 0.13}, "threshold_shift_V": -1.45, "largest_force_left_eV_per_angstrom": 0.04, "dopants": {"Ga": {"effective_coordination_number": 4.24, "oxygen_bond_angstrom": 1.907, "share_of_its_oxygens_on_Si": 0.44, "share_of_its_oxygens_on_Hf": 0.44}, "Mg": {"effective_coordination_number": 4.69, "oxygen_bond_angstrom": 2.031, "share_of_its_oxygens_on_Si": 0.48, "share_of_its_oxygens_on_Hf": 0.61}}, "Si_O_Si_bridges": 43, "oxygens_on_one_Si": 10, "O_O_bonds": 0}, "structure_from_the_learned_potentials": {"cell_angstrom": [10.5, 10.5, 28.0], "elements": "O Si Si O O Si Si O O Si O O Si O O O O O Si O O O O O O O O O Si O O Si O O O Si Si O O O Si O O O Si O O Si O O Si Si Si O Si O O O O Si O O Si Si Si O Si Si O O O O O O Hf O Hf Hf O O O O Hf Hf O Hf O O O O O O Hf Hf O O Hf Hf O O Hf O O Hf Hf O O O O Hf Hf O O Hf O O Hf O O O O O Hf O O Hf O Hf O Hf O O O O Hf O O O Hf O O O O Hf Mg Mg O O Mg O Ga Mg Mg O Mg O O O O Ga O", "tags": "01110100000101101000111101010101000000001111011110100011100101011101100111221122212122111222121122112212222111121121112212121211122222121122112111111111111111111", "positions_angstrom": [[0.079, 10.281, 7.694], [7.362, 5.132, 15.1], [7.052, 5.561, 10.754], [0.752, 3.52, 9.836], [1.404, 2.57, 7.49], [7.087, 3.174, 9.118], [5.028, 10.358, 7.058], [2.867, 2.865, 5.38], [10.083, 4.404, 7.714], [9.795, 4.608, 6.102], [2.537, 8.238, 8.463], [7.946, 0.523, 11.714], [1.362, 2.436, 5.869], [8.351, 7.958, 12.055], [5.21, 0.2, 11.286], [9.0, 10.304, 5.535], [7.887, 6.672, 9.872], [5.268, 10.115, 8.638], [1.043, 3.939, 8.29], [8.203, 4.44, 5.751], [8.943, 9.159, 9.485], [5.706, 6.373, 11.446], [9.656, 2.565, 11.818], [1.043, 9.319, 10.161], [4.459, 1.349, 6.755], [0.022, 0.062, 12.317], [0.972, 0.906, 5.478], [4.18, 8.283, 10.495], [0.024, 10.211, 6.057], [0.467, 5.962, 13.001], [4.045, 9.175, 6.526], [6.512, 1.294, 11.406], [6.815, 3.069, 7.534], [0.403, 8.743, 5.536], [2.076, 5.134, 7.895], [9.358, 0.05, 8.746], [3.682, 5.298, 8.117], [0.218, 3.483, 5.342], [10.279, 6.094, 5.653], [7.656, 1.917, 5.416], [4.18, 6.668, 10.878], [2.664, 10.454, 12.137], [7.931, 4.969, 11.946], [9.964, 1.137, 9.762], [0.621, 7.326, 6.276], [3.911, 5.619, 9.683], [8.934, 4.59, 14.639], [5.221, 9.482, 10.124], [6.626, 8.839, 10.435], [2.228, 7.192, 6.065], [1.288, 9.711, 11.754], [4.264, 2.882, 6.226], [7.805, 0.562, 6.28], [8.265, 0.832, 7.825], [9.294, 1.07, 12.492], [6.523, 1.868, 9.882], [6.392, 4.509, 9.717], [6.435, 10.212, 6.276], [4.238, 3.925, 7.484], [1.41, 6.798, 11.969], [4.31, 6.599, 7.364], [0.993, 6.792, 10.355], [3.308, 7.849, 7.074], [9.902, 2.686, 10.218], [1.103, 7.966, 9.187], [8.634, 3.356, 9.516], [7.058, 3.302, 5.964], [8.086, 8.179, 10.478], [3.016, 6.418, 11.977], [5.545, 3.432, 5.347], [0.199, 7.421, 7.86], [8.98, 1.588, 13.976], [9.712, 7.422, 18.894], [4.307, 5.62, 17.087], [4.211, 3.861, 21.132], [0.33, 3.864, 22.607], [5.894, 9.016, 18.517], [3.227, 7.416, 17.34], [5.627, 5.616, 20.65], [3.097, 5.611, 20.844], [2.771, 0.36, 22.655], [6.993, 0.316, 18.804], [6.875, 2.11, 22.233], [0.307, 5.764, 15.163], [8.348, 5.612, 20.845], [6.876, 9.11, 22.233], [1.032, 3.884, 15.257], [1.736, 3.941, 18.316], [9.887, 5.565, 17.066], [8.02, 7.36, 22.656], [5.58, 3.864, 22.605], [5.624, 2.114, 20.647], [2.772, 3.836, 16.379], [1.626, 9.109, 22.234], [1.938, 6.098, 16.309], [9.798, 3.872, 19.069], [1.626, 5.61, 22.235], [4.213, 7.361, 21.134], [9.664, 9.284, 17.075], [5.321, 9.023, 13.664], [1.626, 2.11, 22.233], [0.33, 0.364, 22.606], [4.234, 2.225, 17.053], [9.463, 3.861, 21.133], [9.462, 7.363, 21.133], [0.329, 7.366, 22.609], [0.375, 2.115, 20.649], [9.4, 7.211, 15.178], [9.698, 0.452, 18.96], [8.581, 7.472, 17.079], [5.759, 5.439, 18.452], [3.098, 9.11, 20.845], [1.73, 1.862, 16.762], [0.652, 5.582, 18.617], [8.021, 0.36, 22.655], [1.714, 0.419, 18.837], [8.306, 0.388, 17.321], [4.562, 3.843, 19.101], [2.771, 7.358, 22.657], [3.097, 2.113, 20.844], [6.968, 7.277, 18.501], [8.348, 9.112, 20.845], [3.066, 0.41, 17.356], [2.772, 3.86, 22.658], [1.771, 7.311, 18.732], [9.462, 0.362, 21.131], [4.413, 0.332, 18.939], [5.682, 2.113, 18.494], [7.341, 5.612, 16.656], [4.211, 0.362, 21.132], [5.579, 0.365, 22.605], [0.377, 5.616, 20.65], [8.348, 2.112, 20.843], [5.579, 7.364, 22.608], [0.581, 9.152, 18.519], [0.376, 9.114, 20.649], [9.424, 2.198, 16.987], [2.017, 9.152, 16.995], [6.876, 5.61, 22.234], [5.626, 9.114, 20.65], [4.462, 7.436, 18.99], [6.908, 3.703, 18.33], [8.022, 3.86, 22.657], [0.512, 2.16, 18.466], [8.888, 6.38, 13.124], [8.598, 4.037, 17.522], [7.203, 9.132, 16.714], [1.276, 8.3, 12.548], [6.444, 7.707, 12.913], [4.542, 9.101, 16.927], [5.282, 2.404, 15.233], [7.79, 3.346, 13.187], [10.075, 2.641, 15.174], [6.252, 2.322, 12.554], [5.743, 9.864, 15.464], [6.651, 3.698, 14.87], [6.579, 1.317, 16.451], [4.501, 0.766, 14.675], [3.906, 3.575, 14.879], [4.208, 10.356, 13.091], [7.031, 6.348, 14.122]]}, "structure_after_r2SCAN": {"cell_angstrom": [10.5, 10.5, 28.0], "elements": "O Si Si O O Si Si O O Si O O Si O O O O O Si O O O O O O O O O Si O O Si O O O Si Si O O O Si O O O Si O O Si O O Si Si Si O Si O O O O Si O O Si Si Si O Si Si O O O O O O Hf O Hf Hf O O O O Hf Hf O Hf O O O O O O Hf Hf O O Hf Hf O O Hf O O Hf Hf O O O O Hf Hf O O Hf O O Hf O O O O O Hf O O Hf O Hf O Hf O O O O Hf O O O Hf O O O O Hf Mg Mg O O Mg O Ga Mg Mg O Mg O O O O Ga O", "tags": "01110100000101101000111101010101000000001111011110100011100101011101100111221122212122111222121122112212222111121121112212121211122222121122112111111111111111111", "positions_angstrom": [[0.079, 10.281, 7.694], [7.314, 5.334, 14.849], [7.009, 5.591, 10.667], [0.735, 3.506, 9.833], [1.404, 2.57, 7.49], [7.075, 3.194, 9.12], [5.028, 10.358, 7.058], [2.867, 2.865, 5.38], [10.083, 4.404, 7.714], [9.795, 4.608, 6.102], [2.537, 8.238, 8.463], [7.881, 0.514, 11.766], [1.362, 2.436, 5.869], [8.43, 8.001, 11.898], [5.136, 0.272, 11.234], [9.0, 10.304, 5.535], [7.79, 6.709, 9.739], [5.268, 10.115, 8.638], [1.043, 3.939, 8.29], [8.203, 4.44, 5.751], [8.856, 9.157, 9.365], [5.703, 6.414, 11.367], [9.576, 2.548, 11.808], [0.935, 9.305, 10.09], [4.459, 1.349, 6.755], [-0.046, 0.007, 12.247], [0.972, 0.906, 5.478], [4.149, 8.307, 10.482], [0.024, 10.211, 6.057], [0.42, 5.94, 12.76], [4.045, 9.175, 6.526], [6.455, 1.299, 11.478], [6.815, 3.069, 7.534], [0.403, 8.743, 5.536], [2.076, 5.134, 7.895], [9.358, 0.05, 8.746], [3.682, 5.298, 8.117], [0.218, 3.483, 5.342], [10.279, 6.094, 5.653], [7.656, 1.917, 5.416], [4.172, 6.685, 10.855], [2.564, 10.52, 11.984], [7.912, 4.973, 11.811], [9.941, 1.132, 9.774], [0.621, 7.326, 6.276], [3.891, 5.625, 9.675], [8.87, 4.815, 14.378], [5.185, 9.518, 10.134], [6.587, 8.876, 10.505], [2.228, 7.192, 6.065], [1.223, 9.696, 11.67], [4.264, 2.882, 6.226], [7.805, 0.562, 6.28], [8.265, 0.832, 7.825], [9.265, 1.035, 12.494], [6.518, 1.952, 9.99], [6.35, 4.54, 9.631], [6.435, 10.212, 6.276], [4.238, 3.925, 7.484], [1.434, 6.79, 11.867], [4.31, 6.599, 7.364], [1.053, 6.769, 10.265], [3.308, 7.849, 7.074], [9.874, 2.687, 10.212], [1.1, 7.96, 9.149], [8.628, 3.362, 9.479], [7.058, 3.302, 5.964], [8.043, 8.189, 10.366], [3.032, 6.416, 11.963], [5.545, 3.432, 5.347], [0.199, 7.421, 7.86], [9.128, 1.532, 14.005], [9.857, 7.599, 18.478], [4.403, 5.748, 16.623], [4.337, 4.025, 20.704], [0.455, 4.028, 22.178], [6.006, 9.2, 18.12], [3.333, 7.563, 16.926], [5.752, 5.78, 20.221], [3.223, 5.775, 20.416], [2.897, 0.524, 22.226], [7.107, 0.527, 18.345], [7.001, 2.274, 21.804], [0.313, 5.822, 14.887], [8.474, 5.775, 20.416], [7.002, 9.273, 21.804], [1.113, 3.995, 14.879], [1.848, 4.04, 17.84], [9.934, 5.711, 16.739], [8.146, 7.523, 22.228], [5.706, 4.028, 22.176], [5.75, 2.278, 20.218], [2.925, 4.067, 15.938], [1.752, 9.272, 21.806], [1.997, 6.212, 15.946], [9.934, 4.015, 18.652], [1.752, 5.774, 21.806], [4.338, 7.525, 20.705], [9.778, 9.471, 16.654], [5.317, 9.183, 13.445], [1.751, 2.274, 21.804], [0.456, 0.528, 22.177], [4.25, 2.457, 16.678], [9.589, 4.025, 20.704], [9.588, 7.526, 20.704], [0.455, 7.529, 22.18], [0.501, 2.278, 20.22], [9.47, 7.356, 14.832], [9.816, 0.588, 18.544], [8.676, 7.656, 16.729], [5.869, 5.615, 18.037], [3.224, 9.274, 20.416], [1.724, 1.884, 16.225], [0.79, 5.713, 18.206], [8.147, 0.523, 22.227], [1.855, 0.577, 18.368], [8.424, 0.552, 16.881], [4.671, 4.038, 18.674], [2.896, 7.522, 22.228], [3.223, 2.276, 20.415], [7.097, 7.492, 18.17], [8.473, 9.275, 20.416], [3.205, 0.546, 16.825], [2.898, 4.024, 22.23], [1.901, 7.458, 18.322], [9.587, 0.526, 20.703], [4.532, 0.49, 18.471], [5.737, 2.298, 18.077], [7.378, 5.835, 16.388], [4.337, 0.525, 20.703], [5.705, 0.529, 22.177], [0.503, 5.779, 20.222], [8.474, 2.276, 20.414], [5.705, 7.528, 22.179], [0.716, 9.323, 18.09], [0.502, 9.278, 20.22], [9.549, 2.325, 16.629], [2.122, 9.278, 16.539], [7.002, 5.774, 21.806], [5.752, 9.278, 20.221], [4.584, 7.552, 18.553], [7.014, 3.831, 17.895], [8.148, 4.024, 22.228], [0.635, 2.282, 18.075], [8.875, 6.449, 12.979], [8.72, 4.133, 17.093], [7.311, 9.288, 16.323], [1.324, 8.293, 12.456], [6.486, 7.916, 12.7], [4.648, 9.215, 16.543], [5.318, 2.485, 14.781], [7.922, 3.406, 13.183], [10.697, 2.311, 15.007], [6.237, 2.235, 12.736], [5.832, 10.052, 15.17], [6.613, 3.907, 14.677], [6.558, 1.397, 15.934], [4.211, 0.781, 14.611], [3.918, 3.608, 14.373], [4.029, 10.383, 13.024], [6.974, 6.557, 13.897]]}, "run_times": ["melt and quench of 2 cells with the learned potential PET-MAD, 64 runs (161 atoms): 2,047 to 5,762 s each on 4 vCPUs (AMD EPYC, Intel Xeon).", "r²SCAN relaxation, 128 runs (161 atoms): 95 to 1,109 s each on 16 vCPUs (AMD EPYC, Intel Xeon).", "HSE06 single point, 4 runs (161 atoms): 437 to 727 s each on 16 vCPUs (AMD EPYC, Intel Xeon)."]}